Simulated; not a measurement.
{"formula": "Ag2MgP2S6", "space_group": "C2/c", "property": "orbital make-up of the electronic states", "method": {"name": "r²SCAN+rVV10, with Löwdin's projections of the states", "program": "our DFT code", "known_error": "In our tests on 61 crystals, our DFT code and VASP agreed within 0.05 eV on a centre and 1 point on a share nine times in ten, but another choice of orbitals often changes a share by 10 to 60% of itself, and typically moves a centre by 0.1 eV, or by 0.3 for an early metal's d and 0.7 for a metal's p."}, "notes": ["Our DFT code projects the states on free atoms' orbitals, made orthogonal by Löwdin's method, and our own script averages over energy, so counts and shares are approximate.", "A shell's centre is the mean energy of the middle 80% of its filled states, over all its element's atoms, and its marks are the means around their 10% and 90% points. Its count includes its share of the bonds, so a formally empty shell has one too.", "Energies are from the valence-band top, and states are counted down to −12 eV, or −17 for P 3p and S 3p. A shell may have gaps between its marks, so its centre is a mean and needn't be a level. Weight in a distant band can pull a mark far out, and the centre too.", "The shares of the highest filled and the lowest empty state are means over any states that are degenerate with them. Those within 0.3 eV can differ, since a flatter band nearby can outweigh that state.", "The remaining notes are on the crystal's structure and ground state.", "r²SCAN+rVV10 puts Cu's and Ag's filled d levels too high, so such a compound's gap is typically 0.6 to 1.1 eV too narrow, and can close."], "caution": "Some of these results are doubtful; see the notes after them.", "values": {"filled_shells": {"Ag 4d": {"electrons_per_atom": 9.8, "centre_eV": -2.87, "lower_mark_eV": -4.0, "upper_mark_eV": -1.1}, "P 3p": {"electrons_per_atom": 2.9, "centre_eV": null, "lower_mark_eV": null, "upper_mark_eV": -2.3}, "S 3p": {"electrons_per_atom": 4.7, "centre_eV": -2.66, "lower_mark_eV": -6.1, "upper_mark_eV": -0.5}}, "shares_within_0.3_eV_of_the_valence_band_top_percent": {"S 3p": 77, "Ag 4d": 18, "P 3p": 1, "the rest": 4}, "shares_within_0.3_eV_of_the_conduction_band_bottom_percent": {"S 3p": 24, "P 3p": 12, "Ag 4d": 1, "the rest": 63}, "shares_of_the_highest_filled_state_percent": {"S 3p": 80, "Ag 4d": 15, "P 3p": 3, "the rest": 3}, "shares_of_the_lowest_empty_state_percent": {"S 3p": 11, "P 3p": 10, "Ag 4d": 1, "the rest": 77}}, "structure": {"cell": {"a": 6.327, "b": 10.947, "c": 13.342, "beta": 98.81}, "sites": [["Ag", "8f", 0.0412, 0.0821, 0.3651], ["Mg", "4e", 0, 0.4176, 0.25], ["P", "8f", 0.0302, 0.2507, 0.835], ["S", "8f", 0.0648, 0.4168, 0.6198], ["S", "8f", 0.1483, 0.1125, 0.618], ["S", "8f", 0.1508, 0.2768, 0.1226]], "relaxed_in": "r²SCAN+rVV10", "starting_structure": "a calculated one from the Alexandria database"}, "ground_state": {"method": "r²SCAN+rVV10", "program": "our DFT code", "energy_above_hull_meV_per_atom": 0, "magnetic_order": "none"}, "notes_on_the_results": {"notes": ["Part of P 3p lies far down, among the s bands, which pull its lower mark down to −13.2 eV, and can pull its centre too, which comes out at −7.16 eV, so neither is given as a value.", "The rest of the states lies in shells that aren't named, such as most elements' outer s, or in no orbital, as between the atoms. At the conduction-band bottom it is so large that the named shells are a poor description. Most metals' empty p shells aren't projected on, so their neighbours' counts and shares take in part of that weight."]}, "run_times": {"this_property": ["Our DFT code, r²SCAN+rVV10 single point with density of states (22 atoms, 75 k-points, 500-point k-mesh for the density of states): 42 s on 16 vCPUs (AMD EPYC)."]}}